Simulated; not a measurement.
{"formula": "LaGaOS2", "space_group": "Pbcm", "property": "surface energy and band edges", "of": {"face": "(0 1 1)", "termination": "GaS, with La at 0.26 Å beneath it as cut"}, "method": {"name": "r²SCAN on a slab, with HSE06 for the band edges that are marked so", "program": "dft", "known_error": "In our tests on ten faces, ionisation energies were on average 0.4 eV off in HSE06 and 0.8 in r²SCAN, and up to 1.1 and 1.7 too low (MgO), and seven faces' affinities 0.3 and 0.4 eV off on average, and up to 0.9 and 1.2; the surface energy is untested."}, "notes": ["The cut breaks 13.5 La–S (3.09 to 3.29 Å), 2.7 Ga–O (1.89 Å) and 2.7 La–O (2.52 Å) bonds per nm², for the two new faces together.", "The slab is bare and stoichiometric. A learned potential (PET-OMat) chose its cut and starting positions, from which r²SCAN relaxed it, with its middle held. A reconstruction may have been missed.", "The remaining notes are on the crystal's structure and ground state.", "A real form can lie above another if it is made at high pressure or temperature. DFT can also misrank two forms, as r²SCAN puts rutile above anatase, and hcp Co above bcc.", "The gap in r²SCAN is typically 20 to 30% too narrow, by our tests."], "values": {"surface_energy_J_per_m2": 0.7, "ionisation_energy_eV": 5.38, "electron_affinity_eV": 3.05, "ionisation_energy_hse06_eV": 5.74, "electron_affinity_hse06_eV": 2.7, "gap_at_face_eV": 2.33, "tensile_surface_stress_averaged_over_directions_N_per_m": 0.0, "outer_atoms_move_out_from_slab_middle_A": {"S": -0.07, "Ga": -0.72}}, "structure": {"cell": {"a": 5.791, "b": 11.51, "c": 5.574}, "sites": [["La", "4d", 0.1501, 0.1075, 0.25], ["Ga", "4d", 0.4815, 0.8351, 0.25], ["O", "4c", 0.3758, 0.25, 0], ["S", "4d", 0.0999, 0.8452, 0.25], ["S", "4d", 0.3427, 0.5096, 0.25]], "relaxed_in": "r²SCAN", "starting_structure": "a calculated one from the Materials Project", "slab": {"atoms": 80, "thickness_A": 20.1, "surface_cell": {"a": 5.79, "b": 12.79, "gamma": 90.0}}}, "ground_state": {"method": "r²SCAN", "program": "dft", "energy_above_hull_meV_per_atom": 13, "magnetic_order": "none"}, "notes_on_the_results": {"notes": ["The remaining notes are on the crystal's structure and ground state.", "The crystal lies 13 meV per atom above another structure of this formula, one built by analogy with a form of LaGaOSe₂, in space group Pca2_1."]}, "run_times": {"this_property": ["The learned potential PET-OMat, first guess at the structure, which DFT may not use (20 atoms): 22 s on 4 vCPUs (Intel Xeon).", "The learned potential PET-OMat, screening and relaxations of candidate slabs, 3 runs (at most 128 atoms): from 44 s (1 face) to 8.1 min (12 faces) on 16 vCPUs, summing to 11 min.", "r²SCAN relaxation in a fixed cell, 6 runs (cell with vacuum): from 12 s (20 atoms, 9 k-points, 6 steps) to 1.8 min (100 atoms, 4 k-points, 7 steps) on 16 vCPUs (AMD EPYC), summing to 4.9 min.", "r²SCAN single point, 7 runs (cell with vacuum): from 18 s (60 atoms, 3 k-points) to 49 s (100 atoms, 6 k-points) on 16 vCPUs (AMD EPYC), summing to 3.4 min.", "r²SCAN single point, 5 runs (20 atoms): from 18 s (9 k-points, cell with vacuum) to 29 s (16 k-points, cell with vacuum) on 4 vCPUs (AMD EPYC), summing to 1.9 min.", "r²SCAN single point with band energies, 3 runs (cell with vacuum): from 54 s (40 atoms, 16 k-points, bands at 38 k-points) to 2.5 min (100 atoms, 6 k-points, bands at 17 k-points) on 16 vCPUs (AMD EPYC), summing to 5.3 min.", "r²SCAN single point with band energies, 2 runs (20 atoms, bands at 1 k-point): 13 s (18 k-points) and 17 s (24 k-points) on 4 vCPUs (AMD EPYC).", "HSE06 single point with band energies (20 atoms, 24 k-points, bands at 3 k-points): 38 s on 16 vCPUs (AMD EPYC).", "HSE06 single point, 3 runs (cell with vacuum): from 7.0 min (20 atoms, 9 k-points) to 80 min (60 atoms, 3 k-points) on 16 vCPUs (AMD EPYC), summing to 2.5 h.", "Together these used 47 vCPU-hours.", "These runs were for 3 cuts of its faces together."]}}